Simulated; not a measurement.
{"formula": "NaClO4", "space_group": "Cmcm", "property": "effective masses", "method": {"name": "r²SCAN without spin–orbit coupling or phonons, as the bare bands' conductivity masses, averaged over each edge's carriers at 300 K", "program": "The DFT code and BoltzTraP2 26.3.1", "known_error": "We have no test on bands as narrow as its holes', whose masses depend strongly on the functional, and whose real carriers often hop as small polarons, while in our tests the electrons' masses of 12 semiconductors were 8% off HSE06's."}, "notes": ["A carrier's mass is the harmonic mean over directions.", "The distance to the next band is the least at one k-point, among the states within 0.1 eV of the edge.", "Coordinates of k are in the reciprocal axes of the conventional cell.", "The remaining notes are on the crystal's structure and ground state.", "The gap in r²SCAN is typically 20 to 30% too narrow, by our tests."], "structure": {"cell": {"a": 7.051, "b": 6.375, "c": 7.044}, "sites": [["Na", "4c", 0, 0.1571, 0.25], ["Cl", "4c", 0, 0.6605, 0.25], ["O", "8f", 0, 0.2057, 0.5842], ["O", "8g", 0.1664, 0.5274, 0.25]], "relaxed_in": "r²SCAN", "starting_structure": "a measured one from the Crystallography Open Database"}, "values": {"electron_mass_mₑ": 0.62, "electron_masses_by_direction_mₑ": {"along b": 0.61, "along c": 0.63, "along a": 0.63}, "electron_density_of_states_mass_mₑ": 0.61, "effective_density_of_conduction_states_at_300_K_per_cm3": 1.2e+19, "conduction_bottom_at": "Γ", "distance_to_the_next_conduction_band_eV": 1.55, "hole_mass_mₑ": 5.6, "hole_masses_by_direction_mₑ": {"along a": 3.6, "along b": 5.1, "along c": 17}, "hole_density_of_states_mass_mₑ": 12, "effective_density_of_valence_states_at_300_K_per_cm3": 1e+21, "valence_top_at": "zone-boundary point k = (1, 0, 0)", "distance_to_the_next_valence_band_eV": 0.0}, "ground_state": {"method": "r²SCAN", "program": "dft", "energy_above_hull_meV_per_atom": 66, "magnetic_order": "none"}, "run_times": {"this_property": ["r²SCAN single point with band energies, 2 runs (12 atoms, 72 k-points): 7 s (bands at 85 k-points) and 11 s (bands at 69 k-points) on 4 vCPUs (AMD EPYC).", "r²SCAN single point with band energies, 3 runs (12 atoms, 72 k-points): from 7 s to 13 s (both of those: bands at 320 k-points) on 16 vCPUs (AMD EPYC), summing to 28 s.", "BoltzTraP2, band interpolation and Boltzmann transport (12 atoms, 7 bands, 405 irreducible k-points): 9 s on 4 vCPUs (AMD EPYC).", "Together these used 9.3 vCPU-minutes."]}}